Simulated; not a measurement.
{"formula": "K2Al2Sb2O7", "space_group": "P-3m1", "property": "lattice thermal conductivity", "of": {"temperature_K": 600}, "method": {"name": "the phonons' Boltzmann equation with three-phonon, four-phonon and isotope scattering, and wave-like tunnelling between branches, on forces from r²SCAN", "program": "The DFT code, phono3py 4.13 and FourPhonon 1.3, with our own scripts for the force constants", "known_error": "In our tests near 300 K, some in PBEsol, crystals that were too anharmonic for this method or had imaginary modes came out at 0.3 to 4 times the measured value."}, "notes": ["An element's sites are numbered in the order in which the structure lists them.", "Wavevectors q are in the reciprocal axes of the conventional cell.", "The values leave out spin–orbit coupling.", "The remaining notes are on the crystal's structure and ground state.", "The gap in r²SCAN is typically 20 to 30% too narrow, by our tests."], "caution": "Some of these results are doubtful; see the notes after them.", "values": {"conductivity_W_per_m_K": null}, "structure": {"cell": {"a": 5.654, "c": 8.046}, "sites": [["K", "2d", "1/3", "2/3", 0.4086], ["Al", "2c", 0, 0, 0.213], ["Sb", "2d", "1/3", "2/3", 0.8443], ["O", "1a", 0, 0, 0], ["O", "6i", 0.1686, 0.8314, 0.7086]], "relaxed_in": "r²SCAN", "starting_structure": "a measured one from the Crystallography Open Database"}, "ground_state": {"method": "r²SCAN", "program": "dft", "energy_above_hull_meV_per_atom": 0, "magnetic_order": "none"}, "notes_on_the_results": {"notes": ["The conductivity isn't settled, since at 600 K the calculated widths of its phonons are on average 12.3% of their frequencies, and we trust this perturbation theory only up to 8%. Without four-phonon scattering, whose calculated rates are unsure once they are so high, the mean width would be 6.2%. The fitted force constants give no imaginary phonon.", "The solution itself came to 1.15 W/(m K), as a mean over directions. That and the figures below may be far off, and count as no values. In our tests, crystals that were too anharmonic mostly came out at 0.4 to 0.9 times their measured conductivities, but CuI at 4 times. The force constants were fitted to the forces in 88 randomly displaced supercells, with Born charges found by perturbation theory with r²SCAN.", "By direction, the solution came to 1.38 W/(m K) in the plane of a and b, and 0.68 along c.", "The heat capacity is 2.22 MJ/(m³ K). In displacements as large as classical thermal motion's, the cubic forces are 25% of the harmonic ones. The strongest bonds set that figure, which says little of a loosely held atom. Over all the modes, most of which carry little heat, the phonons' widths are on average 12.3% of their frequencies, and would be 6.2% without four-phonon scattering. Four-phonon collisions make 41% of the scattering of those that carry the heat.", "Half of the heat is carried by phonons below 64 cm⁻¹, and nine tenths below 392, in a spectrum that reaches 1021 and whose widest gap runs from 853 to 993. Half is carried by free paths of over 2.0 nm, in modes that hold 2.5% of the heat capacity. Half is carried by phonons that are faster than 3.1 km/s, and half by those that live longer than 0.64 ps. These medians follow whichever modes still carry the heat, so more scattering can raise them. Those figures are of the mean over directions. In the worst one, half of the heat is carried by modes that hold 0.69% of the heat capacity, and the carriers' velocities have a median component that way of 1.8 km/s, and their lifetimes a median of 1.0 ps. In the best, those are 1.4%, 2.7 km/s and 0.59 ps.", "By frequency, in steps of 100 cm⁻¹ from zero, the shares of the heat are 72, 12, 2, 4, 1, 4 and 2%, with 4% above 700. By branch, counted from the lowest at each wavevector, the first 6 carry 10, 19, 15, 15, 8 and 3%, and the other 33 together 29%.", "These are the 8 modes with the largest shares of the heat on this mesh of 567 wavevectors, each with its number of equivalent wavevectors, its frequency, speed and lifetime, and their joint share: branch 4 at q = (0, 1/9, 1/7), ×6, 49 cm⁻¹, 5.6 km/s, 3.5 ps, 5.1%; branch 2 at q = (1/9, 1/9, 1/7), ×12, 46 cm⁻¹, 3.1 km/s, 3.3 ps, 2.4%; branch 1 at q = (1/9, 0, 0), ×6, 15 cm⁻¹, 2.0 km/s, 7.4 ps, 1.7%; branch 3 at q = (1/9, 0, 3/7), ×6, 51 cm⁻¹, 3.7 km/s, 3.5 ps, 1.7%; branch 4 at q = (0, 1/9, 2/7), ×6, 55 cm⁻¹, 4.0 km/s, 2.8 ps, 1.6%; branch 2 at q = (1/9, 0, 1/7), ×6, 26 cm⁻¹, 3.1 km/s, 3.5 ps, 1.6%; branch 2 at q = (0, 1/9, 1/7), ×6, 26 cm⁻¹, 3.1 km/s, 3.5 ps, 1.6%; branch 3 at q = (0, 1/9, 3/7), ×6, 52 cm⁻¹, 3.6 km/s, 3.3 ps, 1.5%. The modes nearest Γ also stand for the longer waves that the mesh misses, so their shares, and those of the lowest frequencies, depend on the mesh. The four-phonon rates are sampled at random, so the lifetime and share of a mode that is scattered mostly that way can be far off.", "It would be 64% higher without four-phonon scattering, the same with one isotope of each element, and the same by relaxation times, which treat every collision as resisting the flow. Tunnelling between modes gives 42% of it, or 0.49 W/(m K), which is left out of the shares of the heat above. Our own correction for the longest sound waves, which phono3py's mesh samples poorly, gives 4% of the conductivity. In grains of 100 nm, whose walls scatter every phonon, it is 1.12 W/(m K), or 97% as much. That includes 0.49 W/(m K) of tunnelling, which was calculated again with the walls' scattering added to the modes' widths. Of the heat in those grains, tunnelling aside, half is carried below 64 cm⁻¹ and nine tenths below 404, and the lowest three branches carry 44%. With tunnelling, the conductivity within such a grain is 1.35 W/(m K) along a, 1.35 along b and 0.66 along c. Tunnelling isn't calculated again for the mean values without four-phonon scattering and with one isotope of each element, but is held at 0.49 W/(m K).", "By the fitted force constants, the lowest optical mode at Γ is 49 cm⁻¹, moving the atoms mostly perpendicular to c, with 71% of its kinetic energy on Sb and 19% on O (19% on O2); and the lowest mode of the waves that double the cell, at A, is 34 cm⁻¹, moving the atoms mostly perpendicular to c, with 59% of its kinetic energy on Sb, 18% on O (18% on O2) and 17% on K. Under 40 cm⁻¹ the fit can be off by tens of cm⁻¹, and can hide a weak instability. A mode can be low because its atoms are heavy, so these shares needn't show which atom is held most loosely.", "At 600 K its phonons are strongly damped. Heat then also shifts their frequencies, which is left out, and can change the value by a third or more.", "A separate calculation of its harmonic spectrum, by frozen waves, found no imaginary mode at its own wavevectors."]}, "run_times": {"this_property": ["Drawing of randomly displaced supercells: 1 s on 4 vCPUs (AMD EPYC).", "r²SCAN single point, 64 runs: from 7 s (52 atoms, 6 k-points) to 16 s (65 atoms, 2×2×2 k-mesh) on 16 vCPUs, summing to 10 min.", "r²SCAN single point, 28 runs: from 14 s (39 atoms, 6 k-points) to 25 s (39 atoms, 2×2×2 k-mesh) on 4 vCPUs (AMD EPYC), summing to 9.7 min.", "r²SCAN DFPT permittivity and Born charges with their ground state (13 atoms, 48 k-points, further k-points of its own for the field's response): 11 s on 16 vCPUs (AMD EPYC).", "phono3py and FourPhonon, phonon Boltzmann transport with three-phonon scattering and randomly sampled four-phonon processes, after a fit of force constants to given forces (13 atoms, 567 three-phonon q-points): 2.8 min on 16 vCPUs (AMD EPYC).", "Together these used 4.2 vCPU-hours."]}}